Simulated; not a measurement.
{"film": "amorphous Ga–Zn oxide (Ga:Zn = 2:1)", "defect": "one added H", "method": "Plane-wave PAW DFT in VASP 6.6.1, with the potentials In_d, Ga_d_GW, Zn, O and H, at 450 eV, in a periodic amorphous cell of about 72 metal atoms, made self-consistent at the one k-point (¼, ¼, ¼). Each run begins with a rough one in PBEsol, which in a charged cell gives a BRMIX warning, as it starts from neutral atoms. Every run is a single point at a structure that r²SCAN relaxed in our DFT code, in a cell that a learned potential had quenched. A defect's structure is a minimum from a search about one site. It needn't be the lowest there, nor its charge the stable one. The cell has one defect for about 100 O, and a uniform background cancels any charge. Its O are matched to the perfect film's by the least movement, which also names any vacant site, and a distance from the defect is from the nearest of that site and its H. r²SCAN and LAK are meta-GGAs, and HSE06 is a screened hybrid. A quadrupole coupling, as NMR sees it, is C_Q = eQV_zz/h, where V_zz is the largest principal value in size of the electric field gradient at the nucleus, with the atoms at rest and no spin. η is that tensor's asymmetry, from 0 to 1, and near 1 the sign of C_Q means little. Q is 2.85783 for ²H, −25.58 for ¹⁷O, 772 for ¹¹⁵In, 107 for ⁷¹Ga and 122 for ⁶⁷Zn, in mb (Pyykkö, Mol. Phys. 116, 1328, 2018), the last good to 8%. The cores are frozen, so their polarisation is left out. The atoms described are any H, any hydroxyl's O, the nearest metal to any H on metal and, where electrons are trapped, the nearby metal or pair of metals whose spheres gain most s electrons in r²SCAN. Beside an H, those must also match the metals that hold the electrons in our DFT code. If that leaves no O or no metal, the most changed one is added, which is that within 4 Å whose 1s level the defect moves most, up or down. In, Ga and Zn count as bonded to O within 2.65, 2.35 and 2.5 Å, and to H within 2.45, 2.2 and 2.25, and H to O within 1.3.", "film's_making": "The film is modelled by 8 cubic, periodic and stoichiometric cells of 168 atoms, with no surface and no hydrogen of their own. A learned potential cooled each from a melt, at 10 K/ps from 1,900 to 700 K, at no pressure. r²SCAN relaxed the cells to zero pressure, though a cube keeps a shear stress of about 1 GPa, and aged them: it put a vacancy (neutral, and +2) or a proton at each O, or a hydride beside each metal atom, relaxed, undid that and relaxed again, and kept any form that was over 0.04 eV lower with no O–O or metal–metal bond. A wider search can still find lower ones. A sputtered or ALD film isn't made so, and its structure may differ.", "known_errors": "Against PySCF's r²SCAN with all electrons in 11 small molecules, the gradients at In, Ga and Zn were on average 10 to 12% too small with the usual potentials, and 2 to 4% with semicore ones, which free the next s and p shells. With either they were about 4% too small at O, and 3% too large at H. In four cells of amorphous InGaZnO₄, semicore potentials raised In's by 10%, Ga's by 9% and Zn's by 4%. No value here is corrected for that. In five defects' cells with the usual potentials, a cutoff of 600 eV or four k-points moved an element's in r²SCAN by under 1% on average. No larger cell was tried, and no second code has repeated a film.", "lab_check": "Against seven measured couplings of Zn, Ga and O in crystalline oxides and hydroxides, r²SCAN's median miss was 20%, which misses our bar of 15%, LAK's 20% and HSE06's 18%. r²SCAN's were 20 to 26% too small at three Ga, 43% at the one Zn, and up to 17% too large at three O. With semicore potentials, which we tried afterwards, its median miss was 18%. We found none at In or H, or in a film.", "series": "Quadrupole couplings: added H atoms in amorphous Ga–Zn oxide (Ga:Zn = 2:1)", "cell": {"name": "cell 4, site 160", "atoms_with_no_defect": "Ga48 Zn24 O96", "side_Å": 12.8, "film's_density_g/cm³": 5.08}, "charge": "−1", "hydrogen_is": "H on metal", "atoms_within_4_Å_of_the_defect_or_described_below,_by_their_numbers_in_this_cell,_xyz_in_Å": "H 168: 0.00 0.00 0.00; Zn 71: -1.07 0.83 0.95; Ga 15: 1.22 0.94 -0.68; O 127: 2.15 0.55 1.02; O 142: -0.03 0.90 -2.36; O 113: -2.39 1.18 -0.40; O 97: 0.93 -2.52 0.74; Ga 0: 1.98 -1.27 1.60; O 105: -2.04 -0.44 2.08; Ga 23: -1.90 0.88 -2.15; O 160: 0.19 -2.01 -2.25; O 125: -0.19 2.17 2.15; O 116: 1.10 2.77 -0.70; O 115: 2.83 0.35 -1.42; Ga 38: 1.18 -2.97 -1.06; O 101: -1.75 -2.89 -0.32; O 123: 1.14 -0.51 3.16; Zn 58: 1.59 1.45 2.68; Ga 5: 0.44 -0.62 -3.40; Ga 41: -2.55 -2.18 1.14; Zn 60: -0.70 -1.07 3.42; Zn 52: -1.81 -2.42 -2.19; Zn 49: 0.37 3.72 0.86; O 122: -2.58 -0.71 -2.79", "about_this_form": ["This form came from a search for H on metal, which usually isn't the lowest at this charge: in r²SCAN a hydroxyl beside a metal–metal bond is often lower."], "nuclei": [{"nucleus": "²H of atom 168", "is": "an H on metal", "neighbours_(and_how_many_O_each_metal_has)": "Zn at 1.65 Å (3 O), Ga at 1.69 Å (4 O); nearest O at 2.44 and 2.52 Å", "C_Q_MHz": {"r²SCAN": 0.061, "LAK": 0.063, "HSE06": 0.064}, "η": {"r²SCAN": 0.47, "LAK": 0.46, "HSE06": 0.49}}, {"nucleus": "¹⁷O of atom 127", "is": "the most changed O within 4 Å", "neighbours_(and_how_many_O_each_metal_has)": "Ga at 1.93 Å (5 O), Zn at 1.97 Å (4 O), Ga at 1.98 Å (4 O), Zn at 2.08 Å (4 O)", "from_the_defect_Å": 2.44, "in_the_perfect_film": "Ga at 1.80 Å (4 O), Ga at 1.86 Å (4 O), Zn at 1.93 Å (4 O)", "moved_from_there_Å": 1.49, "in_the_perfect_film_in_r²SCAN": {"C_Q_MHz": 5.24, "η": 0.4}, "C_Q_MHz": {"r²SCAN": 2.56, "LAK": 2.5, "HSE06": 2.57}, "η": {"r²SCAN": 0.57, "LAK": 0.61, "HSE06": 0.57}}, {"nucleus": "⁶⁷Zn of atom 71", "is": "the nearest metal to an H on metal", "neighbours": "O at 1.93, 1.96 and 2.00 Å; H at 1.65 Å; nearest metal Ga at 2.81 Å", "from_the_defect_Å": 1.65, "in_the_perfect_film": "O at 1.93, 1.93, 1.97 and 2.03 Å; nearest metal Ga at 3.03 Å", "moved_from_there_Å": 0.21, "in_the_perfect_film_in_r²SCAN": {"C_Q_MHz": -14.6, "η": 0.82}, "C_Q_MHz": {"r²SCAN": 12.0, "LAK": 12.1, "HSE06": 12.3}, "η": {"r²SCAN": 0.77, "LAK": 0.75, "HSE06": 0.72}}], "other_atoms_within_4_Å": {"columns": "the atom (and its neighbours), its distance from the defect in Å, C_Q in MHz in the perfect film in r²SCAN, the same here in r²SCAN, LAK and HSE06, and η here in r²SCAN", "rows": ["Ga 15 (4 O and 1 H, was 4 O) 1.69 17.2 14.2 14.5 14.6 0.13", "O 142 (Ga3) 2.52 4.88 4.25 4.03 4.40 0.89", "O 113 (Ga2Zn) 2.70 5.55 5.15 4.86 5.31 0.24", "O 97 (Ga3) 2.78 6.18 5.98 5.62 6.16 0.20", "Ga 0 (5 O, was 4 O) 2.85 18.1 24.5 24.7 25.1 0.27", "O 105 (Ga2Zn2) 2.94 2.66 2.44 2.42 2.45 0.39", "Ga 23 (4 O) 3.01 9.9 8.4 8.4 8.7 0.92", "O 160 (Ga2Zn) 3.02 5.01 4.94 4.53 5.14 0.82", "O 125 (GaZn3) 3.06 1.78 2.00 1.94 2.06 0.58", "O 116 (Ga2Zn) 3.06 5.11 4.69 4.35 4.90 0.21", "O 115 (Ga2Zn) 3.18 6.06 5.30 4.93 5.48 0.30", "Ga 38 (4 O) 3.37 11.2 7.3 7.3 7.6 0.68", "O 101 (GaZn2) 3.39 5.20 5.30 5.01 5.44 0.75", "O 123 (GaZn3) 3.40 2.46 2.17 2.17 2.17 0.77", "Zn 58 (4 O) 3.44 17.2 17.5 17.9 -18.2 1.00", "Ga 5 (4 O) 3.48 -23.5 -17.5 -17.3 -18.2 0.40", "Ga 41 (5 O) 3.54 -19.4 -20.0 -20.2 -20.9 0.74", "Zn 60 (4 O) 3.65 18.7 21.9 22.5 22.4 0.22", "Zn 52 (4 O) 3.73 17.1 15.3 15.7 15.8 0.32", "Zn 49 (4 O) 3.83 -10.4 15.3 15.4 15.9 0.87", "O 122 (Ga2Zn) 3.86 6.25 6.59 6.26 6.73 0.29"]}, "run_times": ["r²SCAN ground state, with core levels and field gradients, in VASP, 2 runs (168 to 169 atoms): 713 to 762 s each on 16 vCPUs (AMD EPYC).", "LAK ground state, with core levels and field gradients, in VASP (169 atoms): 564 s on 16 vCPUs (Intel Xeon).", "HSE06 ground state, with core levels and field gradients, in VASP (169 atoms): 3,265 s on 16 vCPUs (Intel Xeon)."]}